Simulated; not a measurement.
{"formula": "Ba2SeS", "space_group": "R-3m", "property": "point defect", "of": {"defect": "La on Ba's site"}, "method": {"name": "HSE06 supercell at one k-point, with the atoms held where r²SCAN+rVV10 left them after a search in PBEsol, and corrected for its size", "program": "VASP 6.6.1, with our DFT code for the band gap and the permittivities, and pydefect 0.10.1 for the correction"}, "notes": ["Charges from +1 to −1 were calculated, in a supercell of 48 atoms whose images lie 12.2 Å apart. There, at one mean-value k-point, away from Γ, VASP relaxed ten defect structures with PBEsol, and then, with r²SCAN+rVV10, the best at each charge that the defect held. A relaxation stops, often at its first step in the second functional, once it is predicted to gain under 4 meV more in the first or 8 meV in the second, and that gain is counted. One that runs out of steps may have up to 50 meV left. The size correction (after Kumagai and Oba) uses a static permittivity of 12.3 to 12.4 by axis.", "Only the nearest neighbours are listed, so longer bonds may be left out.", "The remaining notes are on the crystal's structure and ground state.", "The gap in r²SCAN+rVV10 is typically 20 to 30% too narrow, by our tests."], "caution": "Some of these results are doubtful; see the notes after them.", "values": {"host_band_gap_eV": 2.9, "stable_charges": [1, 0], "further_charges_may_be_stable": true, "transition_levels": [{"charges": "+1/0", "above_valence_band_eV": 2.87, "below_conduction_band_eV": 0.04, "kind": "shallow donor"}]}, "structure": {"cell": {"a": 4.595, "c": 22.526}, "sites": [["Ba", "6c", 0, 0, 0.2473], ["Se", "3a", 0, 0, 0], ["S", "3b", 0, 0, 0.5]], "relaxed_in": "r²SCAN+rVV10", "starting_structure": "a calculated one from the Alexandria database"}, "ground_state": {"method": "r²SCAN+rVV10", "program": "our DFT code", "energy_above_hull_meV_per_atom": 4, "magnetic_order": "none"}, "notes_on_the_results": {"notes": ["VASP then ran HSE06 on two of the defect's structures and on the perfect cell, with the atoms held. Those are the states that were stable in r²SCAN or might become so, with any other spin that lay lowest in PBEsol but that neither of the two could hold, and the hybrid hasn't tested any other charge. The valence-band top is the perfect cell's highest level, moved by r²SCAN's step from its k-point to the true top, and the gap of 2.9 eV is HSE06's by our DFT code.", "As the Fermi level rises through the gap, the defect's charge goes from +1 to 0. (+1/0) is shallow: no deeper state of its electron was found, and a hydrogen-like model with a calculated band mass of 0.41 free-electron masses binds it by roughly 0.036 eV. No negative state was found to be stable in the gap.", "Counting from the valence-band top, the study from r²SCAN+rVV10's energies, in the same gap, has (+1/0) shallow, about 0.036 eV from the conduction-band bottom by a hydrogen-like model.", "At a charge of +1, it has 3 S at 2.97 Å and 3 Se at 3.09 Å, where Ba had 3 S at 3.21 Å and 3 Se at 3.29 Å.", "In HSE06 some of the charge is in a band at a charge of 0, so that state is left out.", "Where La has a partly filled d or f shell, its levels are less sure, since its structures and spins come from semilocal functionals, and a hybrid too can misplace such a shell. At a charge of −1 the extra electrons spread widely from each of the search's usual starting structures that settled in PBEsol, whose conduction band lies too low. So four distorted starting structures were relaxed again at a k-point where that band lies 0.28 eV higher. None gave a settled structure with those electrons localised in the gap. A DX centre isn't ruled out.", "These further numbers aren't settled. A state at a charge of 0 isn't counted, since some of the charge is in a band. If it is counted, then by HSE06's own states, at +1 and 0, (+1/0) lies 0.09 eV inside the conduction band. The energy of so spread an electron depends on the cell. At its one k-point, the perfect crystal's lowest empty level lies 0.32 eV above the conduction-band bottom, and the electron gains up to 0.08 eV by exchange with itself.", "A shallow level's depth isn't the hybrid's own, since the model takes its mass and permittivity from the study in r²SCAN. HSE06 often makes so wide a gap too narrow, by a few tenths of an eV or, in the widest, by over 2 eV, so levels may lie further from one edge or both than is given, and one just inside the true gap may be missed."], "on_the_method": {"known_error": "Twenty donors' levels were 0.13 eV from measured ones on average, but the eight deeper than 0.1 eV were 0.3 off and the worst 1.2."}}, "run_times": {"this_property": ["Our DFT code, r²SCAN single point, 2 runs (4 atoms): 4 s (64 k-points) and 5 s (256 k-points) on 4 vCPUs (AMD EPYC).", "Our DFT code, r²SCAN single point with band energies, 2 runs (4 atoms, 64 k-points): 5 s (bands at 9 k-points) and 6 s (bands at 48 k-points) on 4 vCPUs (AMD EPYC).", "Our DFT code, HSE06 single point (4 atoms, 64 k-points): 10 s on 16 vCPUs (Intel Xeon).", "Our DFT code, r²SCAN single point with band energies (4 atoms, 196 k-points, bands at 4 k-points): 10 s on 4 vCPUs (Intel Xeon).", "Our DFT code, r²SCAN DFPT Γ-point phonons, permittivity and Born charges with their ground state (4 atoms, 108 k-points, further k-points of its own for the field's response): 57 s on 4 vCPUs (Intel Xeon).", "pydefect, finite-size charge corrections, 11 runs: 2 to 3 s each on 4 vCPUs (AMD EPYC), summing to 24 s.", "Its runs, timed or not, include those on the perfect crystal, and the semilocal search for the defect's structures."]}}